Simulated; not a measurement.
{"material": "amorphous Ge₃₄Se₃₀Te₂₆S₁₀", "nominal_atomic_percent": {"Ge": 34.0, "S": 10.0, "Se": 30.0, "Te": 26.0}, "how_its_cells_were_made": "A learned potential (a NEP) cooled 6 melts of about 100 atoms (starting temperature 1200 K) at 0.7 K/ps, under 0.3 GPa, and another, PET-MAD, annealed them. VASP, in r²SCAN+rVV10 without spin, then relaxed each glass's atoms and volume at 0 K. The melts were cooled under a load, which was chosen to bring six trial glasses near their measured densities. So fast a quench leaves more disorder than a real glass has, and the composition may really crystallise or unmix.", "cell": "Number 6 of 6. One cell's values scatter about the glass's.", "atoms_in_the_cell": {"Ge": 34, "S": 10, "Se": 30, "Te": 26}, "structure": {"method": "A learned potential's quench, last relaxed in r²SCAN+rVV10 by our DFT code.", "cubic_cell_side_angstrom": 14.489, "positions_angstrom": {"Ge": [[8.01, 7.06, 4.74], [12.32, 0.85, 1.23], [2.85, 13.52, 2.11], [7.61, 9.91, 2.47], [0.49, 14.11, 4.27], [4.56, 6.79, 5.2], [2.48, 7.89, 11.48], [7.5, 6.07, 10.91], [7.78, 2.74, 9.49], [14.02, 10.42, 6.88], [12.28, 10.13, 3.7], [0.56, 10.92, 1.23], [3.0, 6.11, 14.01], [12.09, 2.4, 4.09], [0.78, 14.07, 7.76], [10.46, 9.42, 6.8], [13.74, 6.05, 9.52], [4.89, 11.85, 14.08], [10.03, 9.35, 0.33], [12.9, 7.08, 1.7], [8.93, 1.34, 5.45], [5.81, 0.14, 11.0], [4.75, 4.74, 2.27], [7.17, 3.28, 12.98], [11.0, 7.23, 12.36], [1.74, 5.41, 7.26], [12.42, 14.06, 12.83], [6.01, 8.16, 0.02], [7.15, 14.13, 8.13], [0.07, 3.63, 9.4], [1.53, 6.87, 2.73], [5.99, 0.65, 0.74], [6.38, 9.33, 12.33], [3.1, 9.01, 7.54]], "S": [[6.21, 4.21, 10.93], [4.64, 10.76, 12.16], [0.13, 8.39, 1.11], [6.86, 12.86, 9.91], [1.47, 10.51, 8.0], [2.99, 8.29, 13.83], [5.21, 6.89, 3.07], [8.03, 8.03, 1.22], [2.14, 3.6, 8.56], [1.9, 5.11, 1.13]], "Se": [[14.12, 14.26, 14.48], [1.89, 11.78, 3.38], [12.92, 3.05, 1.92], [10.28, 7.26, 5.91], [10.66, 0.67, 14.01], [11.07, 8.29, 2.67], [13.45, 12.77, 6.85], [12.93, 1.0, 10.94], [2.87, 13.03, 14.25], [7.33, 9.5, 4.73], [3.23, 8.78, 5.22], [6.5, 12.93, 6.19], [2.55, 5.35, 11.87], [3.0, 6.91, 8.62], [4.81, 10.17, 8.61], [5.44, 5.73, 14.46], [5.7, 1.49, 8.65], [13.84, 5.83, 3.45], [12.75, 11.63, 1.96], [8.68, 6.23, 12.94], [9.27, 0.62, 7.87], [10.81, 11.18, 5.21], [9.19, 11.38, 1.6], [6.38, 6.77, 6.69], [1.5, 0.94, 2.34], [5.82, 7.78, 10.64], [14.26, 9.34, 4.75], [6.71, 13.35, 13.72], [7.98, 1.25, 11.62], [13.95, 6.01, 7.06]], "Te": [[1.49, 13.28, 10.16], [8.25, 1.66, 1.55], [14.44, 2.41, 5.27], [13.16, 10.13, 13.28], [14.1, 8.13, 11.48], [9.39, 9.01, 10.27], [11.46, 14.42, 3.5], [4.2, 12.28, 7.09], [8.33, 10.21, 8.01], [5.03, 10.12, 1.63], [2.6, 0.28, 6.05], [9.15, 6.06, 8.76], [12.37, 9.34, 8.58], [5.23, 14.04, 2.95], [6.55, 2.78, 5.42], [11.26, 5.16, 10.37], [10.42, 3.59, 5.61], [4.65, 2.4, 13.89], [2.87, 4.77, 5.02], [11.81, 5.61, 14.37], [0.28, 2.5, 11.85], [11.81, 11.87, 11.58], [8.65, 10.71, 12.37], [2.76, 0.88, 11.3], [13.44, 1.61, 7.75], [7.45, 3.88, 3.06]]}}, "density": {"method": "The volume that VASP's r²SCAN+rVV10 gave after the learned potential's quench.", "known_error": "It was about 4% under the measured density in 32 chalcogenide glasses and films.", "g_per_cm3": 4.63}, "thermal_conductivity": {"method": "Calculated by the harmonic theory of Allen and Feldman, in r²SCAN+rVV10 without spin, by our plane-wave PAW DFT code. That relaxed the cell's atoms again at its volume, to 0.003 eV/Å, and found its force constants by perturbation theory, at 300 eV and Γ. They were interpolated to 4×4×4 wavevectors, with the long-ranged forces of the Born charges. A mode's diffusivity sums its couplings to the others by the heat flux, and we gave that sum's delta function a Gaussian's standard deviation of 0.39 meV, which is four spacings of the lower half of the modes. The modes have Bose–Einstein statistics, and the structure is frozen at every temperature. Anharmonicity, the long free paths of sound waves, any electrons' heat and a film's interfaces are left out.", "known_error": "It usually reads low, and it failed its check on changes. For about 35 chalcogenide glasses and films at room temperature, it gave a median of about 0.75 of the measured value, and 0.6 to 1.15 for eight in ten. Most bulk selenides read about 0.7, as did Ge₂Sb₂Te₅, the best-measured film, while one laboratory's films and two Te-rich glasses mostly read high. It followed the changes among bulk Ge–Ga–Se glasses, but among like tellurides it did worse than assuming none. Other temperatures are unchecked, and many such glasses soften or crystallise below 600 K.", "at_300_k_w_per_m_k": 0.147, "along_x_y_and_z_at_300_k_w_per_m_k": [0.149, 0.14, 0.152], "by_temperature_w_per_m_k": {"100 K": 0.134, "150 K": 0.142, "200 K": 0.145, "250 K": 0.146, "300 K": 0.147, "400 K": 0.148, "500 K": 0.148, "600 K": 0.149}}, "dielectric_response": {"method": "Perturbation theory in r²SCAN+rVV10 by our DFT code, on one shifted k-point, with the ions' part from the harmonic modes at Γ. One soft mode can dominate that part in a cell.", "known_error": "These weren't checked against measurements, and defect levels in a quenched cell's gap can inflate them. In 99 chalcogenide cells the electronic constant was a median 6% above that of a method in VASP, and the static one 9%. In this cell, the program warned that the k-points may be too few for this response.", "electronic_dielectric_constant": 11.0, "static_dielectric_constant": 22.9, "mean_born_charges_e": {"Ge": 2.45, "S": -2.11, "Se": -1.71, "Te": -0.41}}, "run_times": ["r²SCAN+rVV10 relaxation, perturbation theory with a field and Allen–Feldman sums in our DFT code (100 atoms): 1,118 s on 16 vCPUs (AMD EPYC)."]}